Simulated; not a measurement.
{"formula": "C22H25NO5S", "space_group": "P1", "property": "Bader charges", "method": {"name": "r²SCAN+rVV10, with Bader's analysis of the density", "program": "our DFT code", "known_error": "In our tests on over 100 crystals, our DFT code's and VASP's mean charges of an element differed by 0.01 e in the median, and by about 0.3 e at most, in perchlorates, where our DFT code's match a calculation with all the electrons."}, "notes": ["Sites are numbered by element in the order of the structure's list, and are given only where an element's atoms differ by 0.05 e or more.", "A Bader charge is not an oxidation state: in a salt it's usually smaller, and in an alloy it also counts how the atoms share the space.", "Our own script averages the atoms' charges, and gives any maximum of the density on a bond between two like atoms of a non-metal or metalloid to those atoms.", "The remaining notes are on the crystal's structure and ground state.", "In a crystal of molecules, the gap in r²SCAN+rVV10 was typically 35 to 45% narrower than by G₀W₀ in our tests."], "structure": {"cell": {"a": 5.476, "b": 8.818, "c": 10.635, "alpha": 78.99, "beta": 78.48, "gamma": 89.16}, "sites": [["C", "1a", 0, 0, 0], ["C", "1a", 0.0217, 0.439, 0.3928], ["C", "1a", 0.0326, 0.5376, 0.2731], ["C", "1a", 0.0343, 0.0469, 0.2133], ["C", "1a", 0.1679, 0.8354, 0.4744], ["C", "1a", 0.2127, 0.9101, -0.0012], ["C", "1a", 0.2141, 0.6436, 0.6735], ["C", "1a", 0.243, 0.9549, 0.2116], ["C", "1a", 0.245, 0.8147, 0.6073], ["C", "1a", 0.334, 0.8877, 0.1034], ["C", "1a", 0.2925, 0.3628, 0.8923], ["C", "1a", 0.4196, 0.5395, 0.6178], ["C", "1a", 0.4204, 0.5193, 0.8333], ["C", "1a", 0.5216, 0.0265, 0.6095], ["C", "1a", 0.5729, 0.5735, 0.9202], ["C", "1a", 0.6491, 0.3179, 0.3685], ["C", "1a", 0.6622, 0.4145, 0.2476], ["C", "1a", 0.823, 0.2282, 0.574], ["C", "1a", 0.8301, 0.3288, 0.4423], ["C", "1a", 0.8535, 0.5255, 0.1995], ["C", "1a", 0.8723, 0.0238, 0.8859], ["C", "1a", 0.9144, 0.0682, 0.1082], ["H", "1a", 0.0288, 0.6039, 0.6681], ["H", "1a", 0.1653, 0.4474, 0.4482], ["H", "1a", 0.1095, 0.8799, 0.6651], ["H", "1a", 0.1811, 0.6241, 0.2376], ["H", "1a", 0.1865, 0.3259, 0.8264], ["H", "1a", 0.1648, 0.37, 0.9839], ["H", "1a", 0.2819, 0.8566, 0.9152], ["H", "1a", 0.3424, 0.4278, 0.6117], ["H", "1a", 0.4994, 0.8182, 0.1021], ["H", "1a", 0.4289, 0.2749, 0.9131], ["H", "1a", 0.4527, 0.5847, 1.0128], ["H", "1a", 0.5299, 0.5908, 0.5219], ["H", "1a", 0.4976, 0.2334, 0.4047], ["H", "1a", 0.5203, 0.4031, 0.1918], ["H", "1a", 0.6445, 0.822, 0.5638], ["H", "1a", 0.6622, 0.6848, 0.8719], ["H", "1a", 0.6872, 0.2681, 0.65], ["H", "1a", 0.7145, 0.0999, 0.8992], ["H", "1a", 0.717, 0.4905, 0.9392], ["H", "1a", 0.7516, 0.1402, 0.1101], ["H", "1a", 0.8017, 0.9139, 0.8722], ["H", "1a", 0.8645, 0.6018, 0.1054], ["H", "1a", 1.0065, 0.2261, 0.5988], ["H", "1a", 1.0035, 0.072, 0.7961], ["H", "1a", 0.9649, 0.1007, 0.2966], ["O", "1a", 0.2359, 0.6314, 0.8061], ["O", "1a", 0.3551, 0.1123, 0.6435], ["O", "1a", 0.5789, 0.5195, 0.7097], ["O", "1a", 0.7652, 0.0684, 0.5751], ["O", "1a", 0.967, 0.7903, 0.4634], ["N", "1a", 0.4895, 0.8768, 0.601], ["S", "1a", 0.4023, 0.9293, 0.343]], "relaxed_in": "r²SCAN+rVV10", "starting_structure": "a measured one from the Crystallography Open Database"}, "values": {"mean_charges_e": {"C": 0.24, "H": 0.07, "O": -1.17, "N": -1.29, "S": 0.13}, "charges_of_unlike_sites_e": {"C1": -0.01, "C2": -0.04, "C3": -0.03, "C4": 0.0, "C5": 0.93, "C6": -0.04, "C7": 0.51, "C8": -0.17, "C9": 0.4, "C10": -0.03, "C11": -0.02, "C12": 0.47, "C13": 0.98, "C14": 2.14, "C15": -0.01, "C16": -0.05, "C17": -0.05, "C18": 0.42, "C19": -0.03, "C20": -0.05, "C21": -0.03, "C22": -0.03, "H1": 0.08, "H2": 0.04, "H3": 0.11, "H4": 0.05, "H5": 0.03, "H6": 0.03, "H7": 0.07, "H8": 0.04, "H9": 0.05, "H10": 0.02, "H11": 0.02, "H12": 0.06, "H13": 0.06, "H14": 0.04, "H15": 0.49, "H16": 0.03, "H17": 0.09, "H18": 0.01, "H19": 0.03, "H20": 0.04, "H21": 0.01, "H22": 0.05, "H23": 0.09, "H24": 0.07, "H25": 0.08, "O1": -1.1, "O2": -1.27, "O3": -1.11, "O4": -1.15, "O5": -1.2}, "mean_basin_volumes_Å3": {"C": 9.4, "H": 6.5, "O": 15.2, "N": 12.9, "S": 26.1}}, "ground_state": {"method": "r²SCAN+rVV10", "program": "our DFT code", "energy_above_hull_meV_per_atom": 178, "magnetic_order": "none"}, "notes_on_the_results": {"notes": ["The remaining notes are on the crystal's structure and ground state.", "Its volume ends 6% smaller than in the measured structure from which it began. The calculation leaves out thermal and zero-point expansion."]}, "run_times": {"this_property": ["Our DFT code, r²SCAN+rVV10 single point with Bader charges (54 atoms, 84 k-points): 48 s on 16 vCPUs (AMD EPYC)."]}}